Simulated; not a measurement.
{"formula": "Rb3MgHg2F9", "space_group": "P-3m1", "property": "effective masses", "method": {"name": "r²SCAN without spin–orbit coupling or phonons, as the bare bands' conductivity masses, averaged over each edge's carriers at 300 K", "program": "The DFT code and BoltzTraP2 26.3.1", "known_error": "We have no test on bands as narrow as its holes', whose masses depend strongly on the functional, and whose real carriers often hop as small polarons, while in our tests the electrons' masses of 12 semiconductors were 8% off HSE06's."}, "notes": ["A carrier's mass is the harmonic mean over directions.", "The distance to the next band is the least at one k-point, among the states within 0.1 eV of the edge.", "Spin–orbit coupling on its heavy atoms can change the masses markedly.", "The remaining notes are on the crystal's structure and ground state.", "The gap of a halide in r²SCAN is typically 25 to 35% too narrow, by our tests.", "With spin–orbit coupling a gap in r²SCAN is usually too narrow, so it needn't be nearer the real one than the gap without."], "values": {"electron_mass_mₑ": 0.51, "electron_masses_by_direction_mₑ": {"in the ab plane": 0.47, "along c": 0.59}, "electron_density_of_states_mass_mₑ": 0.5, "effective_density_of_conduction_states_at_300_K_per_cm3": 8.9e+18, "conduction_bottom_at": "Γ", "distance_to_the_next_conduction_band_eV": 2.42, "hole_mass_mₑ": 4.9, "hole_masses_by_direction_mₑ": {"in the ab plane": 4.1, "along c": 8.0}, "hole_density_of_states_mass_mₑ": 17, "effective_density_of_valence_states_at_300_K_per_cm3": 1.7e+21, "valence_top_at": "A", "distance_to_the_next_valence_band_eV": 0.0}, "structure": {"cell": {"a": 6.16, "c": 7.574}, "sites": [["Rb", "1a", 0, 0, 0], ["Rb", "2d", "1/3", "2/3", 0.3269], ["Mg", "1b", 0, 0, 0.5], ["Hg", "2d", "1/3", "2/3", 0.8121], ["F", "3e", 0.5, 0, 0], ["F", "6i", 0.1528, 0.8472, 0.6508]], "relaxed_in": "r²SCAN", "starting_structure": "a calculated one from the Alexandria database"}, "ground_state": {"method": "r²SCAN", "program": "dft", "energy_above_hull_meV_per_atom": 4, "magnetic_order": "none"}, "notes_on_the_results": {"notes": ["Two bands meet at the valence top, to within 5 meV."]}, "run_times": {"this_property": ["r²SCAN single point with band energies, 3 runs (15 atoms, 36 k-points): from 4 s (bands at 1 k-point) to 9 s (bands at 48 k-points) on 4 vCPUs, summing to 22 s.", "r²SCAN single point with band energies, 4 runs (15 atoms, 36 k-points): from 16 s (bands at 320 k-points) to 29 s (bands at 254 k-points) on 16 vCPUs, summing to 82 s.", "BoltzTraP2, band interpolation and Boltzmann transport (15 atoms, 3 bands, 533 irreducible k-points): 13 s on 4 vCPUs (Intel Xeon).", "Together these used 24 vCPU-minutes."]}}